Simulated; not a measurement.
{"reaction": "Mn(SiH3)(CO)5 → Mn(SiH3)(CO)4 + CO", "what": "Loss of CO from pentacarbonyl(silyl)manganese as a neutral molecule, in the gas", "ligands": {"SiH3": "silyl", "CO": "carbonyl"}, "about": "Each species is calculated as one uncharged molecule in vacuum, in its lowest form found, whatever its form in a real solid, liquid or vapour. Molecules are chosen to fill series, and some have never been made.", "series": ["Loss of CO from Mn(CO)5Z as a neutral molecule, in the gas"], "method": {"program": "The DFT code, in Gaussian basis sets, with all electrons and scalar relativity (X2C).", "structures": "Shapes, conformers and spins were searched with the learned potential OrbMol-v2. The lowest few of each spin were then relaxed in PBE0-D3(BJ), which also gave the harmonic vibrations. That used x2c-TZVPPall on C and H, and the energies' basis on other atoms.", "energies": "Single points on those structures, each with a search for lower electronic states, in x2c-TZVPPall (quadruple zeta from K on) with added diffuse functions, and with no counterpoise correction. Open shells are unrestricted, and so is a singlet where that lowers it. Each species has the spin that is lowest in ωB97M-V, which is the main method. ωB97M(2) is a double hybrid. Its second-order term can fail badly for a partly filled d shell, above all in the first row.", "CCSD(T)": "On restricted Hartree–Fock orbitals, in x2c-TZVPPall, plus MP2's change on going to x2c-QZVPPall with added diffuse functions. Hf to Hg instead have cc-pwCVTZ-PP and cc-pwCVQZ-PP, with core potentials. The valence is correlated, with any shells just under it, and the rest is frozen. It isn't extrapolated to a complete basis.", "thermal_terms": "An ideal gas at 1 bar, of rigid rotors with PBE0-D3(BJ)'s unscaled harmonic vibrations. The entropy of modes under about 100 cm⁻¹ is damped by Grimme's formula. Only one conformer counts, so entropies and free energies of floppy molecules are rough. All the methods share these terms, and the spin–orbit shift.", "charges_and_bond_orders": "Intrinsic charges and spin populations come from the DFT code's own form of intrinsic atomic orbitals, and bond orders are Wiberg–Mayer indices in similar orbitals.", "spin_orbit_coupling": "Only degenerate radicals' first-order lowering is counted, from their PBE0 orbitals, or for a free atom from the DFT code's built-in PBE atom."}, "check_against_measurements": "On 25 measured binding enthalpies of neutral ligands (mostly CO on transition metals, and amines and ethers on group 13), ωB97M-V is off by a mean of 13 kJ/mol (12%), and misses the marks that were set beforehand. Its changes between like molecules are 52% off, and 23 of the 27 clear ones have the right sign. The other methods' mean errors are PBE0-D3(BJ) 14% (a miss), r²SCAN-D4 17% (a miss), ωB97M(2) 27% (a miss), CCSD(T) 9.9% on 18. CCSD(T)'s leaves out 2 cases with a free Cu atom or opposed spins, withheld by a rule made after this check showed that such values can be far off.", "check_of_the_search": "Of 139 random reactions that were searched again, with 2.5 times the effort and other random starts, 0 of 263 species and 2 of 32 saddles came out over 4 kJ/mol lower. The largest fall in a barrier was 41 kJ/mol (13%). The reaction enthalpies moved by a mean of 0.1 kJ/mol (0.04%). That leaves out 1 whose repeat hadn't ended.", "doubts": ["Some of these results are doubtful; see the notes after them."], "products_less_reactants": {"enthalpy_at_298_K_kJ_per_mol": {"ωB97M-V": 171.9, "PBE0-D3(BJ)": 191.0, "r²SCAN-D4": 202.7, "ωB97M(2)": 221.1, "CCSD(T)": 191.6}, "agreement": "The 5 values agree on its sign. They span 49 kJ/mol, or 29% of ωB97M-V's.", "its_parts_kJ_per_mol": {"ωB97M-V electronic energy": 181.3, "spin–orbit shift": 0.0, "PBE0-D3(BJ) zero-point energy": -12.7, "heating to 298 K": 3.3}, "PBE0-D3(BJ)_entropy_at_298_K_J_per_mol_K": 164, "ωB97M-V_Gibbs_energy_at_1_bar_kJ_per_mol": {"298 K": 123, "500 K": 89, "700 K": 54}, "D3(BJ)_dispersion's_part_of_PBE0's_value_kJ_per_mol": 6.9}, "the_broken_bond_in_PBE0-D3(BJ)": {"ligand": "CO", "distances_Å": {"Mn–C": 1.829}, "bond_order": 0.76, "relaxed_force_constant_N_per_m": 277, "ligand's_intrinsic_charge_e": -0.05, "ligand's_Bader_charge_e": -0.17, "electronic_energy_to_part_the_unrelaxed_fragments_kJ_per_mol": 213, "their_relaxation_afterwards_kJ_per_mol": {"the rest": -12, "the ligand": -1}}, "ceilings_on_the_rate": {"method": "A rough ceiling, as no path was searched: the equilibrium constant, times the rate at which the two products would rejoin if every collision of hard spheres 5 Å across did so, and at most kT/h. A barrier to rejoining, a change of spin or the need to line up makes the real rate lower, perhaps by powers of ten. It's the forward rate alone, in the high-pressure limit, so a small molecule at a reactor's pressure can be far slower, and a surface far faster. The rates aren't checked against measurements, and an error of 10 kJ/mol changes one 8-fold at 300 °C. The methods share their entropies, whose error can be tenfold too, and isn't in the spread.", "200 °C": {"log10_of_the_rate_per_s": {"ωB97M-V": -0.4, "PBE0-D3(BJ)": -2.5, "r²SCAN-D4": -3.8, "ωB97M(2)": -5.8, "CCSD(T)": -2.6}, "spread_across_methods_in_powers_of_ten": 5.4, "in_ωB97M-V": {"set_by": "the products' parting", "ΔH_kJ_per_mol": 171, "log10_of_the_prefactor_of_exp(−ΔH/RT)_per_s": 18.5}}, "300 °C": {"log10_of_the_rate_per_s": {"ωB97M-V": 2.9, "PBE0-D3(BJ)": 1.2, "r²SCAN-D4": 0.1, "ωB97M(2)": -1.6, "CCSD(T)": 1.1}, "spread_across_methods_in_powers_of_ten": 4.5, "in_ωB97M-V": {"set_by": "the products' parting", "ΔH_kJ_per_mol": 171, "log10_of_the_prefactor_of_exp(−ΔH/RT)_per_s": 18.5}}, "400 °C": {"log10_of_the_rate_per_s": {"ωB97M-V": 5.2, "PBE0-D3(BJ)": 3.8, "r²SCAN-D4": 2.9, "ωB97M(2)": 1.4, "CCSD(T)": 3.7}, "spread_across_methods_in_powers_of_ten": 3.8, "in_ωB97M-V": {"set_by": "the products' parting", "ΔH_kJ_per_mol": 170, "log10_of_the_prefactor_of_exp(−ΔH/RT)_per_s": 18.4}}}, "species": [{"species": "Mn(SiH3)(CO)5", "name": "pentacarbonyl(silyl)manganese", "formula": "C5H3MnO5Si", "spin": "singlet", "spins_tried": ["singlet", "triplet", "quintet"], "starts_relaxed": {"by the learned potential": 26, "by DFT, until clearly higher": 3}, "in_PBE0-D3(BJ)": {"bonds_to_the_centre": [{"ligand": "SiH3", "count": 1, "distances_Å": {"Mn–Si": 2.423}, "bond_order": 0.47, "relaxed_force_constant_N_per_m": 127, "ligand's_intrinsic_charge_e": -0.11}, {"ligand": "CO", "count": 4, "distances_Å": {"Mn–C": 1.829}, "bond_order": 0.76, "relaxed_force_constant_N_per_m": 277, "ligand's_intrinsic_charge_e": -0.05}, {"ligand": "CO", "count": 1, "distances_Å": {"Mn–C": 1.811}, "bond_order": 0.82, "relaxed_force_constant_N_per_m": 295, "ligand's_intrinsic_charge_e": -0.06}], "angles_degrees": {"C–Mn–C": [89, 90, 96, 168], "C–Mn–Si": [83, 85, 179]}, "centre's_charge_e": {"intrinsic": 0.38, "Bader": 0.78}, "dipole_moment_D": 0.74, "highest_filled_level_eV": -7.92, "orbital_gap_eV": 6.7, "zero_point_energy_kJ_per_mol": 182.5, "entropy_at_298_K_J_per_mol_K": 488, "strongest_harmonic_infrared_bands_[cm⁻¹,km/mol]": [[715, 678], [904, 288], [2117, 3525], [2180, 238], [2200, 333]], "atoms_Å": "Mn 0.000 0.000 0.000; Si -0.909 -2.229 -0.279; H 0.172 -3.246 -0.403; H -1.754 -2.637 0.876; H -1.752 -2.344 -1.501; C 1.165 -0.544 -1.301; O 1.874 -0.906 -2.111; C 0.717 1.649 0.215; O 1.171 2.683 0.351; C -1.317 0.206 1.253; O -2.143 0.310 2.026; C 1.041 -0.825 1.257; O 1.674 -1.364 2.032; C -1.194 0.484 -1.299; O -1.943 0.761 -2.106"}}, {"species": "Mn(SiH3)(CO)4", "name": "tetracarbonyl(silyl)manganese", "formula": "C4H3MnO4Si", "spin": "singlet", "spins_tried": ["singlet", "triplet", "quintet"], "starts_relaxed": {"by the learned potential": 40, "by DFT, until clearly higher": 6}, "in_PBE0-D3(BJ)": {"bonds_to_the_centre": [{"ligand": "SiH3", "count": 1, "distances_Å": {"Mn–Si": 2.391}, "bond_order": 0.51, "relaxed_force_constant_N_per_m": 114, "ligand's_intrinsic_charge_e": -0.17}, {"ligand": "CO", "count": 1, "distances_Å": {"Mn–C": 1.77}, "bond_order": 1.05, "relaxed_force_constant_N_per_m": 323, "ligand's_intrinsic_charge_e": -0.05}, {"ligand": "CO", "count": 3, "distances_Å": {"Mn–C": 1.822}, "bond_order": 0.84, "relaxed_force_constant_N_per_m": 272, "ligand's_intrinsic_charge_e": -0.08}], "angles_degrees": {"C–Mn–C": [90, 93, 98, 164], "C–Mn–Si": [82, 93, 174]}, "centre's_charge_e": {"intrinsic": 0.47, "Bader": 0.81}, "dipole_moment_D": 1.54, "highest_filled_level_eV": -7.69, "orbital_gap_eV": 4.1, "zero_point_energy_kJ_per_mol": 156.4, "entropy_at_298_K_J_per_mol_K": 454, "strongest_harmonic_infrared_bands_[cm⁻¹,km/mol]": [[869, 311], [2088, 769], [2097, 1509], [2105, 663], [2172, 293]], "atoms_Å": "Mn 0.000 0.000 0.000; Si -2.233 0.538 -0.665; H -2.589 1.984 -0.654; H -3.320 -0.182 0.053; H -2.285 0.089 -2.095; C -0.242 0.613 1.643; O -0.419 1.014 2.697; C 1.727 -0.478 0.327; O 2.800 -0.759 0.581; C -0.797 -1.582 0.459; O -1.325 -2.541 0.771; C 0.308 1.701 -0.601; O 0.463 2.774 -0.945"}}, {"species": "CO", "name": "carbon monoxide", "formula": "CO", "smiles": "[C-]#[O+]", "spin": "singlet"}], "notes_on_the_results": {"doubts": ["CCSD(T) is unsure for Mn(SiH3)(CO)4, whose T1 diagnostic is 0.042."]}, "run_times": ["search over shapes, conformers and spins, with the learned potential OrbMol-v2, 3 runs (2 to 15 atoms): 11 to 79 s each on 4 vCPUs (Intel Xeon).", "PBE0-D3(BJ) relaxations and vibrations, in the DFT code, 2 runs (13 to 15 atoms): 1,561 to 1,704 s each on 8 vCPUs (AMD EPYC).", "single points in four functionals, with PBE0's charges and bond orders, in the DFT code, 2 runs (13 to 15 atoms): 250 to 715 s each on 8 vCPUs (AMD EPYC).", "PBE0-D3(BJ) relaxations and vibrations, in the DFT code (2 atoms): 6 s on 4 vCPUs (AMD EPYC).", "single points in four functionals, with PBE0's charges and bond orders, in the DFT code (2 atoms): 9 s on 4 vCPUs (AMD EPYC).", "CCSD(T) in a triple-zeta basis, and MP2 in a quadruple-zeta one, in the DFT code (15 atoms): 844 s on 32 vCPUs (AMD EPYC).", "CCSD(T) in a triple-zeta basis, and MP2 in a quadruple-zeta one, in the DFT code (13 atoms): 816 s on 16 vCPUs (AMD EPYC).", "CCSD(T) in a triple-zeta basis, and MP2 in a quadruple-zeta one, in the DFT code (2 atoms): 3 s on 4 vCPUs (AMD EPYC).", "PBE0-D3(BJ) single points of the two unrelaxed fragments, in the DFT code (13 atoms): 108 s on 4 vCPUs (AMD EPYC)."]}